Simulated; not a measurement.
{"series": "Wet etching of SiF₃–OB(OH)₃⁻, with 3 further water molecules", "what_changes": "the etchant", "about": "These values are gathered from the members' own records, and the series may have further members that aren't given here. A pair of members is compared in the methods that have both. The methods disagree on it if two put it in opposite orders, each by more than any stated margin, and it's otherwise too close to tell if one is within that margin. Signs are counted likewise. A percentage is null where the mean size is within the margin. Agreement between methods doesn't show that they're right.", "quantities": [{"quantity": "the free-energy barrier at 25 °C, in kJ/mol, as the largest rise from the separate reactants, their complex or an intermediate", "methods_and_checks": ["Each cluster is a free molecule, whose name gives the bond that breaks after a dash, or as atoms 1 and 2 of its SMILES, and one step's rate isn't a film's etch rate. The functionals' values are def2-TZVPD single points by PySCF 2.15.1, in SMD water unless another continuum is named, on B3LYP-D4's structures, which a learned potential proposed, and with B3LYP-D4's vibrations. Any CCSD(T) is Psi4 1.11's DLPNO, with MP2's correction to the basis limit and ωB97M-V's solvation. The separate reactants are the cluster alone, and the etchant with its waters, each at 1 mol/L but for water, which is pure. Every method's barrier is along the path whose top is the lowest found by ωB97M-V, though it may start from a minimum beside that path, and every method's highest free energy is on that same path, which needn't be the lowest by the other methods. These calculations missed their check against measurements. ωB97M-V's barriers are 13 kJ/mol (17%) off on average for molecules in water, and order 49 of 53 clearly different pairs rightly, but its differences are about as far off as the measured ones are large. Against films' etch rates it's 27 kJ/mol (30%) off for Si, Ge and their compounds, and 44 (54%) too low for metals' oxides. It orders only 24 of 35 clear pairs of films rightly, and wrongly makes nitride faster than silica in dilute HF, and Ge slower than Si in H₂O₂.", {"for": ["OH⁻", "H₃O⁺ (hydrolysis)", "water, helped by H₃PO₄"], "about": "Water's own path also runs in such a bath, so a barrier above water's doesn't mean that this etchant slows the step."}, {"for": ["HF with H₃O⁺"], "about": "The etchant's parts start together, and the cost of bringing them together from a dilute bath is left out."}], "members": [{"member": "water", "note": "Associative. Its record lists a doubt.", "ωB97M-V": 27.8, "PBE0-D3(BJ)": 27.7, "r²SCAN-D4": 24.1, "LC-ωPBE-D3(BJ)": 30.7, "ωB97M-V in C-PCM": 26.8}, {"member": "OH⁻", "note": "Associative. Its record lists a doubt.", "ωB97M-V": 61.6, "PBE0-D3(BJ)": 60.8, "r²SCAN-D4": 52.9, "LC-ωPBE-D3(BJ)": 57.0, "ωB97M-V in C-PCM": 61.5}, {"member": "H₃O⁺ (hydrolysis)", "note": "Associative.", "ωB97M-V": 25.1, "PBE0-D3(BJ)": 28.3, "r²SCAN-D4": 22.6, "LC-ωPBE-D3(BJ)": 23.9, "ωB97M-V in C-PCM": 31.7}, {"member": "HF", "note": "Associative.", "ωB97M-V": 23.5, "PBE0-D3(BJ)": 28.1, "r²SCAN-D4": 24.0, "LC-ωPBE-D3(BJ)": 27.0, "ωB97M-V in C-PCM": 26.2}, {"member": "F⁻", "note": "Associative. Its record lists a doubt.", "ωB97M-V": 49.5, "PBE0-D3(BJ)": 49.1, "r²SCAN-D4": 35.1, "LC-ωPBE-D3(BJ)": 50.7, "ωB97M-V in C-PCM": 51.9}, {"member": "HF₂⁻", "note": "Associative. Its record lists a doubt.", "ωB97M-V": 43.8, "PBE0-D3(BJ)": 45.2, "r²SCAN-D4": 29.0, "LC-ωPBE-D3(BJ)": 51.1, "ωB97M-V in C-PCM": 41.6}, {"member": "HF with H₃O⁺", "note": "Associative. Its zero leaves out the coming together of HF and H₃O⁺ from a dilute bath, whose free energy is +21 kJ/mol by ωB97M-V at 1 mol/L, from three waters round each.", "ωB97M-V": 25.6, "PBE0-D3(BJ)": 32.5, "r²SCAN-D4": 29.5, "LC-ωPBE-D3(BJ)": 31.3, "ωB97M-V in C-PCM": 28.1}, {"member": "H₃PO₄", "note": "Associative.", "ωB97M-V": 27.1, "PBE0-D3(BJ)": 29.6, "LC-ωPBE-D3(BJ)": 27.4, "ωB97M-V in C-PCM": 38.8}, {"member": "water, helped by H₃PO₄", "note": "Associative.", "ωB97M-V": 26.7, "r²SCAN-D4": 25.5, "LC-ωPBE-D3(BJ)": 27.9, "ωB97M-V in C-PCM": 32.1}]}, {"quantity": "the path's highest free energy above the separate reactants at 25 °C, in kJ/mol", "methods_and_checks": ["Each cluster is a free molecule, whose name gives the bond that breaks after a dash, or as atoms 1 and 2 of its SMILES, and one step's rate isn't a film's etch rate. The functionals' values are def2-TZVPD single points by PySCF 2.15.1, in SMD water unless another continuum is named, on B3LYP-D4's structures, which a learned potential proposed, and with B3LYP-D4's vibrations. Any CCSD(T) is Psi4 1.11's DLPNO, with MP2's correction to the basis limit and ωB97M-V's solvation. The separate reactants are the cluster alone, and the etchant with its waters, each at 1 mol/L but for water, which is pure. Every method's barrier is along the path whose top is the lowest found by ωB97M-V, though it may start from a minimum beside that path, and every method's highest free energy is on that same path, which needn't be the lowest by the other methods. These calculations missed their check against measurements. ωB97M-V's barriers are 13 kJ/mol (17%) off on average for molecules in water, and order 49 of 53 clearly different pairs rightly, but its differences are about as far off as the measured ones are large. Against films' etch rates it's 27 kJ/mol (30%) off for Si, Ge and their compounds, and 44 (54%) too low for metals' oxides. It orders only 24 of 35 clear pairs of films rightly, and wrongly makes nitride faster than silica in dilute HF, and Ge slower than Si in H₂O₂.", {"for": ["OH⁻", "H₃O⁺ (hydrolysis)", "water, helped by H₃PO₄"], "about": "Water's own path also runs in such a bath, so a barrier above water's doesn't mean that this etchant slows the step."}, {"for": ["HF with H₃O⁺"], "about": "The etchant's parts start together, and the cost of bringing them together from a dilute bath is left out."}], "members": [{"member": "water", "ωB97M-V": 26.4, "PBE0-D3(BJ)": 27.7, "r²SCAN-D4": 19.6, "LC-ωPBE-D3(BJ)": 30.7, "ωB97M-V in C-PCM": 20.4}, {"member": "OH⁻", "ωB97M-V": 46.3, "PBE0-D3(BJ)": 49.7, "r²SCAN-D4": 39.4, "LC-ωPBE-D3(BJ)": 55.1, "ωB97M-V in C-PCM": 43.6}, {"member": "H₃O⁺ (hydrolysis)", "ωB97M-V": 20.9, "PBE0-D3(BJ)": 18.7, "r²SCAN-D4": 10.2, "LC-ωPBE-D3(BJ)": 21.0, "ωB97M-V in C-PCM": 9.2}, {"member": "HF", "ωB97M-V": 18.4, "PBE0-D3(BJ)": 18.5, "r²SCAN-D4": 9.9, "LC-ωPBE-D3(BJ)": 22.1, "ωB97M-V in C-PCM": 10.0}, {"member": "F⁻", "ωB97M-V": 47.0, "PBE0-D3(BJ)": 49.1, "r²SCAN-D4": 34.1, "LC-ωPBE-D3(BJ)": 50.7, "ωB97M-V in C-PCM": 44.7}, {"member": "HF₂⁻", "ωB97M-V": 43.8, "PBE0-D3(BJ)": 45.2, "r²SCAN-D4": 29.0, "LC-ωPBE-D3(BJ)": 51.1, "ωB97M-V in C-PCM": 41.6}, {"member": "HF with H₃O⁺", "ωB97M-V": -1.2, "PBE0-D3(BJ)": 1.4, "r²SCAN-D4": -5.5, "LC-ωPBE-D3(BJ)": 6.1, "ωB97M-V in C-PCM": -15.9}, {"member": "H₃PO₄", "PBE0-D3(BJ)": 20.7, "r²SCAN-D4": 11.4, "LC-ωPBE-D3(BJ)": 20.3, "ωB97M-V in C-PCM": 26.7}, {"member": "water, helped by H₃PO₄", "ωB97M-V": 24.6, "r²SCAN-D4": 14.4, "LC-ωPBE-D3(BJ)": 24.8, "ωB97M-V in C-PCM": 23.2}]}, {"quantity": "the free energy of the whole reaction with the neutral reagent, between separate molecules with no explicit water at 25 °C, in kJ/mol", "methods_and_checks": ["Each cluster is a free molecule, whose name gives the bond that breaks after a dash, or as atoms 1 and 2 of its SMILES, and one step's rate isn't a film's etch rate. The functionals' values are def2-TZVPD single points by PySCF 2.15.1, in SMD water unless another continuum is named, on B3LYP-D4's structures, which a learned potential proposed, and with B3LYP-D4's vibrations. Any CCSD(T) is Psi4 1.11's DLPNO, with MP2's correction to the basis limit and ωB97M-V's solvation. The separate reactants are the cluster alone, and the etchant with its waters, each at 1 mol/L but for water, which is pure.", "Against eight measured equilibria, ωB97M-V's net reactions are 28 kJ/mol (109%) too favourable for the four in which HF replaces a borate's OH, and 6 (47%) off on average for the rest.", {"for": ["HF"], "about": "Against the NBS tables (Wagman et al., J. Phys. Chem. Ref. Data 11, Suppl. 2, 1982), ωB97M-V in SMD hydrates a lone HF 14 kJ/mol (43%) too weakly, and a water 4 kJ/mol (16%) too strongly, which by itself makes the side with HF too high."}], "members": [{"member": "water", "ωB97M-V": 27.5, "PBE0-D3(BJ)": 25.8, "r²SCAN-D4": 26.8, "LC-ωPBE-D3(BJ)": 26.9, "CCSD(T)": 27.3, "ωB97M-V in C-PCM": 36.8}, {"member": "HF", "ωB97M-V": 15.8, "PBE0-D3(BJ)": 15.1, "r²SCAN-D4": 12.0, "LC-ωPBE-D3(BJ)": 17.3, "CCSD(T)": 13.0, "ωB97M-V in C-PCM": 27.5}, {"member": "H₃PO₄", "ωB97M-V": 52.0, "PBE0-D3(BJ)": 49.8, "r²SCAN-D4": 51.6, "LC-ωPBE-D3(BJ)": 49.9, "CCSD(T)": 49.9, "ωB97M-V in C-PCM": 62.0}], "agreement": {"margin": 4.0, "all methods": {"on_each_member's_sign": {"agree": 3, "disagree": 0}, "on_each_pair's_order": {"agree": 3, "disagree": 0}}, "PBE0-D3(BJ) against ωB97M-V": {"on_each_member's_sign": {"agree": 3, "disagree": 0}, "on_each_pair's_order": {"agree": 3, "disagree": 0}, "mean_difference": -1.53, "mean_absolute_difference_as_percent_of_the_mean_size": 4.8, "mean_absolute_difference_in_changes_between_members_as_percent_of_their_mean_size": 4.1}, "r²SCAN-D4 against ωB97M-V": {"on_each_member's_sign": {"agree": 3, "disagree": 0}, "on_each_pair's_order": {"agree": 3, "disagree": 0}, "mean_difference": -1.63, "mean_absolute_difference_as_percent_of_the_mean_size": 5.1, "mean_absolute_difference_in_changes_between_members_as_percent_of_their_mean_size": 9.4}, "LC-ωPBE-D3(BJ) against ωB97M-V": {"on_each_member's_sign": {"agree": 3, "disagree": 0}, "on_each_pair's_order": {"agree": 3, "disagree": 0}, "mean_difference": -0.4, "mean_absolute_difference_as_percent_of_the_mean_size": 4.4, "mean_absolute_difference_in_changes_between_members_as_percent_of_their_mean_size": 9.9}, "CCSD(T) against ωB97M-V": {"on_each_member's_sign": {"agree": 3, "disagree": 0}, "on_each_pair's_order": {"agree": 3, "disagree": 0}, "mean_difference": -1.7, "mean_absolute_difference_as_percent_of_the_mean_size": 5.4, "mean_absolute_difference_in_changes_between_members_as_percent_of_their_mean_size": 7.2}, "ωB97M-V in C-PCM against ωB97M-V": {"on_each_member's_sign": {"agree": 3, "disagree": 0}, "on_each_pair's_order": {"agree": 3, "disagree": 0}, "mean_difference": 10.3, "mean_absolute_difference_as_percent_of_the_mean_size": 32.5, "mean_absolute_difference_in_changes_between_members_as_percent_of_their_mean_size": 6.6}}}]}